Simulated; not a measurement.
{"formula": "Mg3Pd6Zn", "space_group": "P2_1/m", "property": "electric field gradients and quadrupole couplings", "method": {"name": "r²SCAN", "program": "our DFT code", "known_error": "In our tests on 74 crystals, 83 quadrupole couplings of various elements lay typically 10% from the measured ones, and within 25% four times in five, though small ones can be far off."}, "notes": ["The gradients are for atoms at rest. Vzz is the tensor's principal value of largest size. A coupling is the size of eQVzz/h, for the isotope's tabulated quadrupole moment Q (Stone, IAEA, INDC(NDS)-0833, 2021). A site's number counts its element's sites in the structure's order."], "caution": "Some of these results are doubtful; see the notes after them.", "structure": {"cell": {"a": 7.489, "b": 4.488, "c": 9.506, "beta": 108.7}, "sites": [["Mg", "2e", 0.0397, 0.25, 0.3895], ["Mg", "2e", 0.2771, 0.25, 0.9908], ["Mg", "2e", 0.86, 0.25, 0.7895], ["Pd", "2e", 0.1608, 0.25, 0.6854], ["Pd", "2e", 0.3539, 0.25, 0.3036], ["Pd", "2e", 0.5638, 0.25, 0.8732], ["Pd", "2e", 0.652, 0.25, 0.1829], ["Pd", "2e", 0.7419, 0.25, 0.4937], ["Pd", "2e", 0.9597, 0.25, 0.0866], ["Zn", "2e", 0.4519, 0.25, 0.5916]], "relaxed_in": "r²SCAN", "starting_structure": "a calculated one from the Alexandria database"}, "values": {"sites": {"Mg1": {"Vzz_1e21_V_per_m2": 0.32, "asymmetry": 0.07, "isotope": "25Mg", "quadrupole_coupling_size_MHz": 1.53, "highest_NQR_line_MHz": 0.457}, "Mg2": {"Vzz_1e21_V_per_m2": -0.18, "asymmetry": 0.38, "isotope": "25Mg", "quadrupole_coupling_size_MHz": 0.866, "highest_NQR_line_MHz": 0.253}, "Mg3": {"Vzz_1e21_V_per_m2": -0.27, "asymmetry": 0.92, "isotope": "25Mg", "quadrupole_coupling_size_MHz": 1.28, "highest_NQR_line_MHz": 0.342}, "Pd1": {"Vzz_1e21_V_per_m2": 5.03, "asymmetry": 0.24, "isotope": "105Pd", "quadrupole_coupling_size_MHz": 80.3, "highest_NQR_line_MHz": 23.8}, "Pd2": {"Vzz_1e21_V_per_m2": 1.3, "asymmetry": 0.96, "isotope": "105Pd", "quadrupole_coupling_size_MHz": 20.8, "highest_NQR_line_MHz": 5.53}, "Pd3": {"Vzz_1e21_V_per_m2": 4.69, "asymmetry": 0.45, "isotope": "105Pd", "quadrupole_coupling_size_MHz": 74.9, "highest_NQR_line_MHz": 21.7}, "Pd4": {"Vzz_1e21_V_per_m2": 1.25, "asymmetry": 0.37, "isotope": "105Pd", "quadrupole_coupling_size_MHz": 20.0, "highest_NQR_line_MHz": 5.85}, "Pd5": {"Vzz_1e21_V_per_m2": -1.32, "asymmetry": 0.98, "isotope": "105Pd", "quadrupole_coupling_size_MHz": 21.1, "highest_NQR_line_MHz": 5.59}, "Pd6": {"Vzz_1e21_V_per_m2": -4.64, "asymmetry": 0.27, "isotope": "105Pd", "quadrupole_coupling_size_MHz": 74.1, "highest_NQR_line_MHz": 21.9}, "Zn": {"Vzz_1e21_V_per_m2": -1.18, "asymmetry": 0.54, "Vzz_axis": "towards a neighbouring Pd", "isotope": "67Zn", "quadrupole_coupling_size_MHz": 3.48, "highest_NQR_line_MHz": 0.994}}}, "ground_state": {"method": "r²SCAN", "program": "our DFT code", "energy_above_hull_meV_per_atom": 27, "magnetic_order": "none"}, "notes_on_the_results": {"notes": ["At Zn, a coarser mesh of k-points changes the gradient by 8%.", "The gradient at Pd1, Pd2, Pd3, Pd4, Pd5 and Pd6 is what is left of large parts that cancel. In our repeats of gradients over 0.3 × 10²¹ V/m² that passed our other checks, our DFT code's and VASP's sizes differed by over a quarter at 3 of 36 sites of Pd and 12 of 55 of Pt.", "At Mg1, Mg2, Mg3, Pd1, Pd2, Pd3, Pd4, Pd5 and Pd6, a coarser mesh of k-points may change the gradient by up to a quarter, or by 0.04 × 10²¹ V/m² where it is small.", "Where the asymmetry is near 1, Vzz's sign and axis say little."]}, "run_times": {"this_property": ["Our DFT code, r²SCAN single point with electric field gradients, 2 runs (20 atoms): 39 s (280 k-points) and 58 s (616 k-points) on 16 vCPUs (Intel Xeon)."]}}